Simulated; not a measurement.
{"formula": "Zn2SnSiAs4", "space_group": "I-4", "property": "large polarons", "method": {"name": "r²SCAN, by Fröhlich's model and Feynman's solution of it, from the band masses, the Born charges and the vibrations at Γ", "program": "dft", "known_error": "In our tests on six simple semiconductors and halides, the electrons' coupling lay within 20% of the value that follows from measurements in five (listed by Devreese, arXiv:cond-mat/0004497) and was half of it in CuCl (whose measured phonon we took from memory), and holes, edges of d or f bands and compounds of Pb, Bi or Po weren't tested."}, "notes": ["Spin–orbit coupling is left out. Where an edge is made of the levels of Sn or As, other than s levels, it can change that carrier's mass severalfold, and the other values change with the mass.", "Masses are in electron masses, at the polar phonons' energy from each band edge, and α is the Fröhlich coupling. The model leaves out short-range forces, which can trap a carrier whatever its α.", "Here k is in the reciprocal vectors of the cell that is given."], "caution": "Some of these results are doubtful; see the notes after them.", "structure": {"cell": {"a": 5.731, "c": 11.359}, "sites": [["Zn", "2a", 0, 0, 0], ["Zn", "2c", 0, 0.5, 0.25], ["Sn", "2b", 0, 0, 0.5], ["Si", "2d", 0, 0.5, 0.75], ["As", "8g", 0.2298, 0.2454, 0.8672]], "relaxed_in": "r²SCAN", "starting_structure": "a calculated one from the Open Quantum Materials Database"}, "values": {"electron_frohlich_coupling": 0.066, "electron_polaron_binding_meV": 2.1, "electron_polaron_mass_m_e": 0.072, "hole_frohlich_coupling": 0.147, "hole_polaron_binding_meV": 4.6, "hole_polaron_mass_m_e": 0.37, "mean_longitudinal_polar_phonon_meV": 31}, "ground_state": {"method": "r²SCAN", "program": "dft", "energy_above_hull_meV_per_atom": 7, "magnetic_order": "none"}, "notes_on_the_results": {"notes": ["ε∞ is 12.11 and ε₀ is 14.1, and 1/ε∞ − 1/ε₀, as a mean over directions, is 0.0119. The longitudinal polar modes that screen most lie between 23 and 48 meV.", "Electrons, at Γ: the conductivity mass is 0.072, and α uses ⟨√m⟩² = 0.069. Summed over the polar modes, α is 0.07, and with a mean phonon of 31 meV the length √(ħ/2mω) is 42.2 Å. The polaron is bound by 2.1 meV, and its mass is 0.072. Another valley at the zone-boundary point k = (0.5, 0.5, 0), 0.14 eV further from the gap, is left out.", "Holes, at Γ: the conductivity mass is 0.35, and α uses ⟨√m⟩² = 0.34, over 2 bands. Summed over the polar modes, α is 0.15, and with a mean phonon of 31 meV the length √(ħ/2mω) is 19.0 Å. The polaron is bound by 4.6 meV, and its mass is 0.37. With the band's anisotropy, the coupling adds to the polaron's mass, to first order, as α = 0.18 would in a round band. By direction and band, the masses run from about 0.054 to 2.5 or more, so one mass stands for them only roughly.", "Each band within 0.12 eV of an edge is calculated out to 0.4 Å⁻¹ from it, and interpolated smoothly between the calculated directions. The conductivity mass is from the carriers' mean squared speed in those bands, by Boltzmann's weights. Their kT is set to two fifths of the phonons' energy, so that a parabolic band's current would be carried at that energy.", "For the coupling and the range of masses, a band is taken as a parabola in each direction, which understates α and the polaron's mass where it flattens further out. Where it doesn't reach the phonons' energy, the parabola is fitted where it comes nearest to that, and is rough. In the coupling, a split-off band counts by its Boltzmann factor at 300 K, or is left out if it's over 0.04 eV away and flat in some direction. A polaron's mass is the conductivity mass times the factor that Feynman's whole solution gives for the ellipsoid that best fits its band.", "With so narrow a calculated gap, ε∞ and a light band's mass can be far off, and the polarons' values with them.", "The remaining notes are on the crystal's structure and ground state.", "At its size, the gap in r²SCAN is typically 20 to 40% too narrow, by our tests, and can be under half the real one."]}, "run_times": {"this_property": ["r²SCAN DFPT Γ-point phonons, permittivity and Born charges with their ground state (8 atoms, 128 k-points, 1,920-point non-uniform k-mesh for the field's response in a reduced basis): 13 min on 16 vCPUs (AMD EPYC).", "r²SCAN single point with band energies, 5 runs (8 atoms, 128 k-points): from 10 s (bands at 5 k-points) to 68 s (bands at 169 k-points) on 4 vCPUs, summing to 2.0 min.", "Together these used 3.5 vCPU-hours."]}}